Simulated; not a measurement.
{"formula": "ZnSb2F12", "space_group": "P-1", "property": "electronic permittivity and Born charges", "method": {"name": "HSE06 perturbation theory, with the ions held, on the structure from r²SCAN+rVV10", "program": "dft", "known_error": "In our tests of HSE06 on 19 crystals without moments, the electronic permittivity was typically 2% from the measured one, and at worst 35% too low."}, "notes": ["The indices and the reflectance, at normal incidence, hold well below the gap and above the vibrations, and the polarisability is by Clausius and Mossotti's relation. A single permittivity is a mean over directions, and the single index and the reflectance follow from the mean electronic permittivity. The principal indices are listed lowest first, and the birefringence is their spread.", "Tensors have x along a and y in the plane of a and b, and a Born tensor is that of the atom at its site's listed position, with a row for each direction of the field. An element's sites are numbered in the structure's order.", "The structure's stability wasn't tested in HSE06.", "The values leave out spin–orbit coupling.", "The remaining notes are on the crystal's structure and ground state.", "The gap of a halide in r²SCAN+rVV10 is typically 25 to 35% too narrow, by our tests."], "values": {"electronic_permittivity": 2.16, "refractive_index": 1.47, "principal_refractive_indices": [1.47, 1.471, 1.473], "birefringence": 0.003, "reflectance_below_the_gap": 0.036, "electronic_polarisability_Å3_per_formula_unit": 12.8, "electronic_permittivity_tensor": [[2.16, 0, 0], [0, 2.17, 0], [0, 0, 2.16]], "born_charges_e": [{"site": "Zn", "mean": 2.45, "tensor": [[2.39, -0.07, -0.25], [0.05, 2.63, -0.07], [0.21, -0.05, 2.32]]}, {"site": "Sb", "mean": 4.25, "tensor": [[4.26, 0.04, 0.12], [-0.05, 4.16, 0.04], [-0.17, 0.03, 4.32]]}, {"site": "F1", "mean": -1.03, "tensor": [[-0.74, 0.1, 0.1], [0.09, -1.37, -0.53], [0.08, -0.5, -0.99]]}, {"site": "F2", "mean": -0.79, "tensor": [[-0.73, 0.05, -0.18], [0.06, -0.66, 0.09], [-0.18, 0.1, -0.98]]}, {"site": "F3", "mean": -1.05, "tensor": [[-1.28, -0.42, 0.4], [-0.4, -0.9, 0.28], [0.37, 0.26, -0.95]]}, {"site": "F4", "mean": -0.79, "tensor": [[-0.92, -0.18, -0.02], [-0.19, -0.79, -0.02], [0.03, 0.01, -0.65]]}, {"site": "F5", "mean": -1.02, "tensor": [[-1.07, 0.31, -0.39], [0.3, -0.88, 0.3], [-0.36, 0.29, -1.12]]}, {"site": "F6", "mean": -0.8, "tensor": [[-0.72, 0.14, 0.08], [0.16, -0.87, -0.13], [0.12, -0.17, -0.8]]}]}, "structure": {"cell": {"a": 4.925, "b": 5.368, "c": 8.499, "alpha": 74.48, "beta": 89.79, "gamma": 62.98}, "sites": [["Zn", "1a", 0, 0, 0], ["Sb", "2i", 0.2621, 0.5117, 0.7331], ["F", "2i", -0.0002, 0.7324, 0.8714], ["F", "2i", 0.036, 0.2588, 0.4489], ["F", "2i", 0.068, 0.2632, 0.8011], ["F", "2i", 0.4539, 0.7454, 0.7134], ["F", "2i", 0.4595, 0.7435, 0.061], ["F", "2i", 0.4606, 0.7447, 0.3698]], "relaxed_in": "r²SCAN+rVV10", "starting_structure": "a guess, made by putting other elements into another crystal's structure, and relaxing or resizing it with learned potentials"}, "ground_state": {"method": "r²SCAN+rVV10", "program": "dft", "energy_above_hull_meV_per_atom": 0, "magnetic_order": "none"}, "notes_on_the_results": {"notes": ["Light that passes straight through the layers has indices of 1.471 and 1.473, which differ by 0.003."]}, "run_times": {"this_property": ["HSE06 single point (15 atoms, 18 k-points): 7 s on 16 vCPUs (AMD EPYC).", "HSE06 DFPT permittivity and Born charges with their ground state (15 atoms, 18 k-points, further k-points of its own for the field's response): 1.9 min on 16 vCPUs (Intel Xeon).", "Together these used 32 vCPU-minutes."]}}